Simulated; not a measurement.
{"formula": "KGeO(PO4)", "space_group": "Pna2_1", "property": "point defect", "of": {"defect": "O vacancy", "site": ["O", "4a", 0.2298, 0.5465, 0.6881]}, "method": {"name": "DD-RSH-CAM supercell at one k-point, with the atoms held where r²SCAN left them after a search in PBEsol, and corrected for its size", "program": "VASP 6.6.1, with our DFT code for the band gap and the permittivities, and pydefect 0.10.1 for the correction", "known_error": "Seven anion vacancies' levels were 0.2 eV from measured ones on average."}, "notes": ["The remaining notes are on the crystal's structure and ground state.", "The gap in r²SCAN is typically 20 to 30% too narrow, by our tests."], "caution": "Some of these results are doubtful; see the notes after them.", "values": {"host_band_gap_eV": 8.26, "stable_charges": [2, 1, 0, -1, -2], "transition_levels": [{"charges": "+2/+1", "above_valence_band_eV": 4.94, "below_conduction_band_eV": 3.32}, {"charges": "+1/0", "above_valence_band_eV": 5.01, "below_conduction_band_eV": 3.25}, {"charges": "0/-1", "above_valence_band_eV": 5.99, "below_conduction_band_eV": 2.27}, {"charges": "-1/-2", "above_valence_band_eV": 6.21, "below_conduction_band_eV": 2.05}]}, "structure": {"cell": {"a": 12.619, "b": 6.305, "c": 10.069}, "sites": [["K", "4a", 0.1087, 0.1889, 0], ["K", "4a", 0.1192, 0.779, 0.253], ["Ge", "4a", 0.1294, 0.498, 0.5641], ["Ge", "4a", 0.2489, 0.754, 0.8131], ["P", "4a", 0.0024, 0.6668, 0.8144], ["P", "4a", 0.1799, 0.0037, 0.5623], ["O", "4a", 0.0141, 0.4831, 0.4336], ["O", "4a", 0.0172, 0.5262, 0.6899], ["O", "4a", 0.0986, 0.812, 0.837], ["O", "4a", 0.0957, 0.1933, 0.2912], ["O", "4a", 0.1098, 0.1961, 0.5934], ["O", "4a", 0.109, 0.8115, 0.5323], ["O", "4a", 0.2235, 0.4668, 0.4302], ["O", "4a", 0.2298, 0.5465, 0.6881], ["O", "4a", 0.243, 0.46, 0.1773], ["O", "4a", 0.2456, 0.5413, 0.9432]], "relaxed_in": "r²SCAN", "starting_structure": "a measured one from the Crystallography Open Database"}, "ground_state": {"method": "r²SCAN", "program": "our DFT code", "energy_above_hull_meV_per_atom": 0, "magnetic_order": "none"}, "notes_on_the_results": {"notes": ["Charges from +2 to −2 were calculated, in a supercell of 128 atoms whose images lie 11.9 Å apart. There, at one mean-value k-point, away from Γ, VASP relaxed 15 defect structures with PBEsol, and then, with r²SCAN, the best at each charge that the defect held. A relaxation stops, often at its first step in the second functional, once it is predicted to gain under 4 meV more in the first or 8 meV in the second, and that gain is counted. One that runs out of steps may have up to 50 meV left. The size correction (after Kumagai and Oba) uses a static permittivity of 7.8 to 8.9 by axis. Of three sites it is on the one that is lowest at a charge of +2, by 0.77 and 1.03 eV in PBEsol. Its other charges were started only there, and on another site its levels may differ. Of the ten sites that O has, only three were calculated.", "VASP then ran DD-RSH-CAM on five of the defect's structures and on the perfect cell, with the atoms held. Those are the states that were stable in r²SCAN or might become so, and the hybrid hasn't tested any other charge. The valence-band top is the perfect cell's highest level, moved by r²SCAN's step from its k-point to the true top, and the gap of 8.3 eV is DD-RSH-CAM's by our DFT code. DD-RSH-CAM's share of exact exchange falls from 100% at short range to 36% at long range, which is the inverse of the crystal's electronic permittivity, and is half way between at 0.3 Å.", "As the Fermi level rises through the gap, the defect's charge goes from +2 to +1, then 0, then −1, then −2. (+2/+1) lies 4.94 eV above the valence-band top and 3.32 eV below the conduction-band bottom. (+1/0) lies 5.01 eV above the valence-band top and 3.25 eV below the conduction-band bottom. (0/−1) lies 5.99 eV above the valence-band top and 2.27 eV below the conduction-band bottom. (−1/−2) lies 6.21 eV above the valence-band top and 2.05 eV below the conduction-band bottom.", "Counting from the valence-band top, the study from r²SCAN's energies, in HSE06's gap of 5.6 eV, has (+2/0) at 3.02 eV; (0/−1) at 4.40 eV; (−1/−2) at 4.63 eV. That puts (+2/0) 2.62 eV, (0/−1) 1.24 eV and (−1/−2) 1.01 eV below HSE06's conduction-band bottom.", "At a charge of +2, its 2 nearest Ge (at first 1.80 to 1.83 Å away) move about 0.35 Å outwards. At a charge of +1, with one unpaired electron and 45% of the atoms' spin on one Ge, its 2 nearest Ge (at first 1.80 to 1.83 Å away) move about 0.2 Å outwards. At a charge of 0, its 2 nearest Ge (at first 1.80 to 1.83 Å away) move about 0.15 Å inwards. At a charge of −1, with one unpaired electron and 53% of the atoms' spin on two Ge, its 2 nearest Ge (at first 1.80 to 1.83 Å away) move about 0.1 Å inwards. At a charge of −2, its 2 nearest Ge (at first 1.80 to 1.83 Å away) move about 0.1 Å inwards.", "At a charge of +1, DD-RSH-CAM leaves a force of 1.0 eV/Å, net of any in the perfect cell, on an atom, so that state might gain up to some tenths of an eV by relaxing.", "The charges +1 and −1 are stable by 0.11 eV at most, which is within this method's error, so they may not all be stable. In our tests on nine oxides of Zn, Cd or main-group metals, DD-RSH-CAM's gap was always wider than the measured one, by 0.7 eV on average. So this gap may be too wide, and levels may lie nearer one edge or both than is given."]}, "run_times": {"this_property": ["Our DFT code, r²SCAN DFPT permittivity and Born charges with their ground state (64 atoms, 12 k-points, further k-points of its own for the field's response): 83 s on 16 vCPUs (Intel Xeon).", "Our DFT code, RPA@r²SCAN dielectric matrix at one q-point with its ground state (64 atoms, 2 k-points, 3,342 empty bands, 100 eV screening cutoff): 8.4 min on 16 vCPUs (Intel Xeon).", "Our DFT code, DD-RSH-CAM single point (64 atoms, 12 k-points): 8.7 min on 32 vCPUs (Intel Xeon).", "Our DFT code, r²SCAN single point (64 atoms, 12 k-points): 59 s on 4 vCPUs (Intel Xeon).", "Our DFT code, HSE06 single point (64 atoms, 12 k-points): 2.4 min on 32 vCPUs (AMD EPYC).", "Our DFT code, r²SCAN single point with band energies (64 atoms, 45 k-points, bands at 4 k-points): 45 s on 16 vCPUs (Intel Xeon).", "Our DFT code, r²SCAN DFPT Γ-point phonons, permittivity and Born charges with their ground state (64 atoms, 12 k-points, further k-points of its own for the field's response): 5.9 min on 16 vCPUs (Intel Xeon).", "pydefect, finite-size charge corrections, 20 runs: 2 to 3 s each on 4 vCPUs, summing to 42 s.", "Its runs, timed or not, include those on the perfect crystal, and the semilocal search for the defect's structures."]}}